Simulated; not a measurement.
{"formula": "CaSiO3", "space_group": "P-1", "property": "point defect", "of": {"defect": "N on O's site", "site": ["O", "2i", 0.2724, 0.3208, 0.2801]}, "method": {"name": "r²SCAN supercell at one k-point, searched from several starting structures in PBEsol, relaxed in VASP, given its energies by single points in our DFT code, corrected for its size, and set against HSE06's band edges", "program": "VASP 6.6.1 for the supercells' structures, with our DFT code for their energies, our DFT code for the band edges and the permittivity, and pydefect 0.10.1 for the correction", "known_error": "Twenty-four acceptors' levels were 0.26 eV from measured ones on average, and mostly too deep; formation energies were 0.5 eV off for Schottky and Frenkel pairs, nearly all in halides, and a like calculation of neutral oxygen vacancies was 0.8 eV off. All those tests but the oxygen vacancies' had VASP's energies for the supercells, and not our DFT code's. The cells weren't relaxed again in our DFT code, which would usually change the energies only slightly. A capture's relaxation and emission peak are more sensitive to that."}, "notes": ["The remaining notes are on the crystal's structure and ground state.", "The gap in r²SCAN is typically 20 to 30% too narrow, by our tests."], "structure": {"cell": {"a": 7.075, "b": 7.32, "c": 7.925, "alpha": 103.42, "beta": 95.33, "gamma": 90.05}, "sites": [["Ca", "2i", 0.0289, 0.2509, 0.0054], ["Ca", "2i", 0.2602, 0.9235, 0.6996], ["Ca", "2i", 0.2633, 0.4293, 0.7039], ["Si", "2i", 0.2302, 0.5462, 0.3152], ["Si", "2i", 0.2308, 0.1119, 0.3149], ["Si", "2i", 0.4434, 0.7763, 0.103], ["O", "2i", 0.0346, 0.5634, 0.1983], ["O", "2i", 0.0357, 0.036, 0.1963], ["O", "2i", 0.2348, 0.1266, 0.5183], ["O", "2i", 0.2358, 0.6328, 0.5199], ["O", "2i", 0.2724, 0.3208, 0.2801], ["O", "2i", 0.2998, 0.731, 0.9288], ["O", "2i", 0.3298, 0.2267, 0.9021], ["O", "2i", 0.4063, 0.6293, 0.2296], ["O", "2i", 0.4075, 0.9877, 0.2273]], "relaxed_in": "r²SCAN", "starting_structure": "a measured one from the Crystallography Open Database"}, "values": {"host_band_gap_eV": 6.66, "stable_charges": null, "transition_levels": [{"charges": "+2/+1", "above_valence_band_eV": null, "below_conduction_band_eV": null}, {"charges": "+1/0", "above_valence_band_eV": 1.22, "below_conduction_band_eV": 5.44}, {"charges": "0/-1", "above_valence_band_eV": 2.82, "below_conduction_band_eV": 3.84}], "formation_energy_with_fermi_level_at_valence_band_top_eV": {"+2": 0.34, "+1": null, "0": 2.31, "-1": 5.13}, "formation_energy_with_fermi_level_in_mid_gap_eV": 1.8, "growth_for_these_energies": {"favours_the_defect": "most", "chemical_potentials_from_elements_at_0_K_eV": {"N": -1.03, "O": -3.89}, "in_equilibrium_with": ["N₂ gas at 1000 K and 1 bar", "solid Ca₈Si₅O₁₈ from the Materials Project", "solid CaSi₂O₂N₂ from the Materials Project"]}, "unpaired_electrons": {"+2": 1, "+1": null, "0": 1, "-1": 0}, "capture_of_a_carrier": {"charge_before": 0, "captures": "electron", "zero_phonon_line_eV": 3.84, "relaxation_energy_eV": 1.48, "mean_phonon_energy_meV": 81, "huang_rhys_factor": null, "classical_barrier_to_nonradiative_capture_eV": null, "emission_peak_if_radiative_eV": 2.36, "emission_width_at_300_K_eV": 0.85}}, "ground_state": {"method": "r²SCAN", "program": "our DFT code", "energy_above_hull_meV_per_atom": 0, "magnetic_order": "none"}, "notes_on_the_results": {"notes": ["Charges from +3 to −1 were calculated, in a supercell of 60 atoms whose images lie 9.5 Å apart. There, at one mean-value k-point, away from Γ, VASP relaxed 18 defect structures with PBEsol, and then, with r²SCAN, the best at each charge that the defect held. A relaxation stops, often at its first step in the second functional, once it is predicted to gain under 4 meV more in the first or 8 meV in the second, and that gain is counted. One that runs out of steps may have up to 50 meV left. The size correction (after Kumagai and Oba) uses a static permittivity of 6.8 to 7.3 by axis. Of three sites it is on the one that is lowest at a charge of −1, by 0.71 and 0.89 eV in PBEsol. Its other charges were started only there, and on another site its levels may differ. Of the nine sites that O has, only three were calculated.", "Aligned by the mean electrostatic potential, HSE06's valence-band top lies 0.80 eV below r²SCAN's, and its conduction-band bottom 0.30 eV above r²SCAN's, whose gap is 5.56 eV with the supercell's settings. Unless it is said below, a deep level stays put while those edges move, so its depth changes by that edge's shift.", "The formation energies and levels are from single points in our DFT code with r²SCAN, at the same k-point, on the structures that VASP relaxed: the perfect cell's and the defect's at charges of +3, +2, +1, 0 and −1. The elements' energies are our DFT code's too, as the chemical potentials are. The structures, the spins, the orbitals that decide which states count and the relaxation that follows a capture are VASP's. So are r²SCAN's own gap and band edges above, and the energy by which the perfect crystal traps a carrier, which therefore compares only roughly with the energies here.", "At a charge of −1, it has 2 Si at 1.64 Å, where O had 2 Si at 1.64 Å, and lies 0.3 Å off the site. At a charge of 0, with one unpaired electron and 69% of the atoms' spin on one N, it has 2 Si at 1.71 Å, where O had 2 Si at 1.64 Å, and lies 0.3 Å off the site. At a charge of +1, it has 1 O at 1.52 Å and 2 Si at 1.78 Å, where O had 2 Si at 1.64 Å, and lies 0.7 Å off the site, and one O atom has moved 0.8 Å towards the defect's site. At a charge of +2, with one unpaired electron and 64% of the atoms' spin on one N, it has 1 O at 1.40 Å, where O had 2 Si at 1.64 Å (of which 2 Si are now 1.86 Å away), and lies 0.7 Å off the site, and one O atom has moved 0.9 Å towards the defect's site.", "At a charge of 0 the defect can capture an electron from the conduction-band bottom, which frees 3.84 eV. The atoms then move, by 3.2 amu^½ Å in mass-weighted distance, and give 1.48 eV to phonons, so the emission peaks at 2.36 eV. Of that relaxation, 0.48 eV is the correction for the cell's size, mostly for the ions' polarisation beyond it. The motion and its forces are only those within the cell. By the forces that set off that motion, the phonons' mean energy is 81 meV. That makes the band 0.81 eV wide at half its height in the cold, and 0.85 eV at 300 K. The classical barrier to capture and the Huang–Rhys factor are too sensitive to the small forces that were left on the initial structure to be given. Any error in HSE06's gap passes into these energies. Stiff modes rule the phonons' mean energy, so a Huang–Rhys factor made from it would be a lower bound. In our tests in GaN, this method's emission peaks were 0.15 to 0.9 eV too low.", "At a charge of +3 at least one starting structure didn't settle, or rearranged the whole cell, and is left out. The spin isn't settled, since with two unpaired electrons the charge of +1 lies only about 0.02 eV higher than with none.", "N₂ and O₂ are taken as no richer than at 1000 K and 1 bar, and all else is at 0 K. With the Fermi level less than 1.54 eV below the conduction-band bottom its energy is below zero, so it would form until it had pushed the Fermi level back.", "By this method, the last hole at a charge of +2 and +1 is bound hardly more deeply, if at all, than one that traps itself in the perfect crystal, which gains 1.13 eV with its self-interaction avoided. So it may belong or pass to the host, and those charges may not be stable. Each charge's spin was chosen at a k-point that splits degenerate levels, and in PBEsol unless another came close there, so a higher one may be the true one. Only the nearest neighbours are listed, so longer bonds may be left out. HSE06 often makes so wide a gap too narrow, by a few tenths of an eV or, in the widest, by over 2 eV, so levels may lie further from one edge or both than is given, and one just inside the true gap may be missed. The edges' error also passes into the formation energies of charged states, and of those with a shallow or localised carrier.", "With two or more holes, this defect may have a lower structure than the search found, since the atoms around it can then bond or move in more ways than were tried. So the values that this is likeliest to change aren't given, and the others are for the structures that were found."]}, "run_times": {"this_property": ["Our DFT code, r²SCAN single point, 7 runs: from 17 s (30 atoms, 24 k-points) to 61 s (60 atoms, 1 k-point, spin-polarised, charged cell) on 4 vCPUs, summing to 4.6 min.", "Our DFT code, HSE06 single point with band energies (30 atoms, 18 k-points, bands at 1 k-point): 2.3 min on 16 vCPUs (AMD EPYC).", "Our DFT code, r²SCAN single point with band energies (30 atoms, 48 k-points, bands at 4 k-points): 10 s on 16 vCPUs (AMD EPYC).", "Our DFT code, r²SCAN DFPT Γ-point phonons, permittivity and Born charges with their ground state (30 atoms, 24 k-points, further k-points of its own for the field's response): 79 s on 16 vCPUs (Intel Xeon).", "pydefect, finite-size charge corrections, 22 runs: 2 to 5 s each on 4 vCPUs, summing to 53 s.", "Its runs, timed or not, include those on the perfect crystal, and any on an element, but not those behind its hull of competing phases."]}}